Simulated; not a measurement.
{"series": "surface segregation, as the dopant changes (its sublattice: anion sites; crystal: AlN; face: (000-1)-2×2 with metal adatoms; cover: none)", "what_changes": "the dopant", "about": "These values are gathered from the members' own records, and the series may have further members that aren't given here. A pair of members is compared in the methods that have both. The methods disagree on it if two put it in opposite orders, each by more than any stated margin, and it's otherwise too close to tell if one is within that margin. Signs are counted likewise. A percentage is null where the mean size is within the margin. Agreement between methods doesn't show that they're right.", "quantities": [{"quantity": "the segregation energy from a deep layer to the lowest site in the outermost layer of the atoms that it replaces, with any cover left in place, in eV", "methods_and_checks": ["Plane-wave PAW DFT on slabs in the DFT code, with no zero-point terms. The structures were relaxed with r²SCAN+rVV10, and any other method is a single point on those. This sort of step missed our check against measurements. Against 6 measured segregation enthalpies on Si(001) and Ge(001), r²SCAN+rVV10 was off by 0.29 eV on average (53% of their mean size), and too low in 4. On the same structures the error was 0.30 eV (53%) in HSE06-D3(BJ), 0.26 eV (47%) in rev-vdW-DF2, 0.28 eV (51%) in RPBE. Of 9 differences over 0.3 eV between those cases, r²SCAN+rVV10 had the right sign in 8, and was off by 0.39 eV (72%) on average. The references are all one laboratory's, from growth that may not have reached equilibrium, and no compound was checked. RPBE has no dispersion term, so can put a state that dispersion binds, as it does a large adsorbed molecule, far too high. The methods' agreement is therefore also counted without it. "], "members": [{"member": "As", "r²SCAN+rVV10": -3.45, "HSE06-D3(BJ)": -3.31, "rev-vdW-DF2": -3.26, "RPBE": -3.36}, {"member": "P", "r²SCAN+rVV10": -2.66, "HSE06-D3(BJ)": -2.55, "rev-vdW-DF2": -2.43, "RPBE": -2.46, "ωB97M-V": -2.67}, {"member": "Sb", "note": "Its own record lists a doubt.", "r²SCAN+rVV10": -6.19, "HSE06-D3(BJ)": -5.82, "rev-vdW-DF2": -5.84, "RPBE": -6.03}], "agreement": {"margin": 0.03, "all methods but RPBE": {"on_each_member's_sign": {"agree": 3, "disagree": 0}, "on_each_pair's_order": {"agree": 3, "disagree": 0}}, "all methods": {"on_each_member's_sign": {"agree": 3, "disagree": 0}, "on_each_pair's_order": {"agree": 3, "disagree": 0}}, "HSE06-D3(BJ) against r²SCAN+rVV10": {"on_each_member's_sign": {"agree": 3, "disagree": 0}, "on_each_pair's_order": {"agree": 3, "disagree": 0}, "mean_difference": 0.207, "mean_absolute_difference_as_percent_of_the_mean_size": 5.0, "mean_absolute_difference_in_changes_between_members_as_percent_of_their_mean_size": 7.4}, "rev-vdW-DF2 against r²SCAN+rVV10": {"on_each_member's_sign": {"agree": 3, "disagree": 0}, "on_each_pair's_order": {"agree": 3, "disagree": 0}, "mean_difference": 0.257, "mean_absolute_difference_as_percent_of_the_mean_size": 6.3, "mean_absolute_difference_in_changes_between_members_as_percent_of_their_mean_size": 4.5}, "RPBE against r²SCAN+rVV10": {"on_each_member's_sign": {"agree": 3, "disagree": 0}, "on_each_pair's_order": {"agree": 3, "disagree": 0}, "mean_difference": 0.15, "mean_absolute_difference_as_percent_of_the_mean_size": 3.7, "mean_absolute_difference_in_changes_between_members_as_percent_of_their_mean_size": 3.1}}}, {"quantity": "the segregation energy from a deep layer to the lowest site in the second outermost layer of the atoms that it replaces, with any cover left in place, in eV", "methods_and_checks": ["Plane-wave PAW DFT on slabs in the DFT code, with no zero-point terms. The structures were relaxed with r²SCAN+rVV10, and any other method is a single point on those. This sort of step missed our check against measurements. Against 6 measured segregation enthalpies on Si(001) and Ge(001), r²SCAN+rVV10 was off by 0.29 eV on average (53% of their mean size), and too low in 4. On the same structures the error was 0.30 eV (53%) in HSE06-D3(BJ), 0.26 eV (47%) in rev-vdW-DF2, 0.28 eV (51%) in RPBE. Of 9 differences over 0.3 eV between those cases, r²SCAN+rVV10 had the right sign in 8, and was off by 0.39 eV (72%) on average. The references are all one laboratory's, from growth that may not have reached equilibrium, and no compound was checked. RPBE has no dispersion term, so can put a state that dispersion binds, as it does a large adsorbed molecule, far too high. The methods' agreement is therefore also counted without it. "], "members": [{"member": "As", "r²SCAN+rVV10": -1.85, "HSE06-D3(BJ)": -1.83, "rev-vdW-DF2": -1.83, "RPBE": -1.86}, {"member": "P", "r²SCAN+rVV10": -1.57, "HSE06-D3(BJ)": -1.56, "rev-vdW-DF2": -1.52, "RPBE": -1.53, "ωB97M-V": -1.58}, {"member": "Sb", "note": "Its own record lists a doubt.", "r²SCAN+rVV10": -2.66, "HSE06-D3(BJ)": -2.58, "rev-vdW-DF2": -2.63, "RPBE": -2.69}], "agreement": {"margin": 0.03, "all methods but RPBE": {"on_each_member's_sign": {"agree": 3, "disagree": 0}, "on_each_pair's_order": {"agree": 3, "disagree": 0}}, "all methods": {"on_each_member's_sign": {"agree": 3, "disagree": 0}, "on_each_pair's_order": {"agree": 3, "disagree": 0}}, "HSE06-D3(BJ) against r²SCAN+rVV10": {"on_each_member's_sign": {"agree": 3, "disagree": 0}, "on_each_pair's_order": {"agree": 3, "disagree": 0}, "mean_difference": 0.0367, "mean_absolute_difference_as_percent_of_the_mean_size": 1.8, "mean_absolute_difference_in_changes_between_members_as_percent_of_their_mean_size": 6.4}, "rev-vdW-DF2 against r²SCAN+rVV10": {"on_each_member's_sign": {"agree": 3, "disagree": 0}, "on_each_pair's_order": {"agree": 3, "disagree": 0}, "mean_difference": 0.0333, "mean_absolute_difference_as_percent_of_the_mean_size": 1.6, "mean_absolute_difference_in_changes_between_members_as_percent_of_their_mean_size": 2.8}, "RPBE against r²SCAN+rVV10": {"on_each_member's_sign": {"agree": 3, "disagree": 0}, "on_each_pair's_order": {"agree": 3, "disagree": 0}, "mean_difference": 0.0, "mean_absolute_difference_as_percent_of_the_mean_size": 1.3, "mean_absolute_difference_in_changes_between_members_as_percent_of_their_mean_size": 6.4}}}]}